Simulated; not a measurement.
{"formula": "CrPt12Al3", "space_group": "P4/mmm", "property": "altermagnetism and spin splitting", "method": {"name": "r²SCAN", "program": "dft", "known_error": "Its classing of a given order agreed with a second analysis for all 137 antiferromagnets in our tests, so it is as sure as the calculated order and structure."}, "notes": ["These values belong to the calculated collinear order, which may well not be the real one, and another order would have others.", "The values leave out spin–orbit coupling.", "The remaining notes are on the crystal's structure and ground state.", "r²SCAN puts the magnetic metals Cr, Fe and Co too low in energy beside many of their compounds, so one that has been made can seem unstable, most of all where that element is among its competing phases.", "A non-collinear magnetic order, of which none was calculated, may be lower.", "r²SCAN can give a metal moments that are too large, or that the real one lacks, and can choose the wrong order."], "caution": "The crystal's structure or ground state is in some doubt; see the notes after the results.", "structure": {"cell": {"a": 3.894, "c": 15.555}, "sites": [["Cr", "1a", 0, 0, 0], ["Pt", "1c", 0.5, 0.5, 0], ["Pt", "1d", 0.5, 0.5, 0.5], ["Pt", "2h", 0.5, 0.5, 0.2504], ["Pt", "4i", 0, 0.5, 0.1259], ["Pt", "4i", 0, 0.5, 0.3751], ["Al", "1b", 0, 0, 0.5], ["Al", "2g", 0, 0, 0.2516]], "relaxed_in": "r²SCAN", "starting_structure": "a calculated one from the Alexandria database"}, "values": {"is_altermagnet": false, "largest_spin_moment_within_a_sphere_μB": 3.12}, "ground_state": {"method": "r²SCAN", "program": "dft", "energy_above_hull_meV_per_atom": 16, "magnetic_order": "antiferromagnetic", "kind_of_order_is_decided_in_this_method": false}, "notes_on_the_results": {"notes": ["In the calculated order, spins are parallel out to 14.04 Å, and opposed in all of the Cr–Cr pairs at 15.56 Å and in none at 15.58 Å. The real crystal's pattern can be another.", "It isn't an altermagnet, since a translation takes one spin's atoms to the other's, which makes the two spins' bands the same at every k-point. None of the orders that were searched is one.", "The remaining notes are on the crystal's structure and ground state.", "The magnetic order is undecided, since the lowest states are too close to rank with confidence."]}}